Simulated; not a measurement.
{"formula": "Sc3Ni4Ge4", "space_group": "Immm", "property": "Bader charges", "method": {"name": "r²SCAN, with Bader's analysis of the density", "program": "our DFT code", "known_error": "In our tests on over 100 crystals, our DFT code's and VASP's mean charges of an element differed by 0.01 e in the median, and by about 0.3 e at most, in perchlorates, where our DFT code's match a calculation with all the electrons."}, "notes": ["Sites are numbered by element in the order of the structure's list, and are given only where an element's atoms differ by 0.05 e or more.", "A Bader charge is not an oxidation state: in a salt it's usually smaller, and in an alloy it also counts how the atoms share the space.", "Our own script averages the atoms' charges, and gives any maximum of the density on a bond between two like atoms of a non-metal or metalloid to those atoms.", "Electrons between the atoms, as in an electride, count as an atom's unless the density has a maximum there.", "The remaining notes are on the crystal's structure and ground state.", "A crystal with this formula and space group has been made, but this one began from another, predicted structure, and needn't have the same arrangement of atoms."], "caution": "The crystal's structure or ground state is in some doubt; see the notes after the results.", "structure": {"cell": {"a": 3.404, "b": 4.027, "c": 24.452}, "sites": [["Sc", "2a", 0, 0, 0], ["Sc", "4j", 0.5, 0, 0.3541], ["Ni", "4i", 0, 0, 0.2561], ["Ni", "4j", 0.5, 0, 0.0954], ["Ge", "4i", 0, 0, 0.4486], ["Ge", "4j", 0.5, 0, 0.19]], "relaxed_in": "r²SCAN", "starting_structure": "a calculated one from the Alexandria database"}, "values": {"mean_charges_e": {"Sc": 1.59, "Ni": -0.52, "Ge": -0.68}, "charges_of_unlike_sites_e": {"Ni1": -0.29, "Ni2": -0.75, "Ge1": -0.81, "Ge2": -0.54}, "mean_basin_volumes_Å3": {"Sc": 11.0, "Ni": 14.9, "Ge": 18.8}}, "ground_state": {"method": "r²SCAN", "program": "our DFT code", "energy_above_hull_meV_per_atom": 82, "magnetic_order": "antiferromagnetic", "kind_of_order_is_decided_in_this_method": false}, "notes_on_the_results": {"notes": ["The remaining notes are on the crystal's structure and ground state.", "The crystal lies 82 meV per atom above another structure of this formula, one from the Materials Project in space group Immm too but with its atoms arranged differently.", "The magnetic order is undecided, since the lowest states are too close to rank with confidence. DFT often gives a metal weak moments that the real one lacks, so this one's may not be real."]}, "run_times": {"this_property": ["Our DFT code, r²SCAN single point with Bader charges (22 atoms, 240 k-points, spin-polarised): 3.2 min on 16 vCPUs (Intel Xeon)."]}}